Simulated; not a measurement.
{"formula": "Bi3S4Cl", "space_group": "C2/m", "property": "orbital make-up of the electronic states", "method": {"name": "r²SCAN+rVV10, with Löwdin's projections of the states", "program": "our DFT code", "known_error": "In our tests on 61 crystals, our DFT code and VASP agreed within 0.05 eV on a centre and 1 point on a share nine times in ten, but another choice of orbitals often changes a share by 10 to 60% of itself, and typically moves a centre by 0.1 eV, or by 0.3 for an early metal's d and 0.7 for a metal's p."}, "notes": ["Our DFT code projects the states on free atoms' orbitals, made orthogonal by Löwdin's method, and our own script averages over energy, so counts and shares are approximate.", "A shell's centre is the mean energy of the middle 80% of its filled states, over all its element's atoms, and its marks are the means around their 10% and 90% points. Its count includes its share of the bonds, so a formally empty shell has one too.", "Energies are from the valence-band top, and states are counted down to −17 eV. A shell may have gaps between its marks, so its centre is a mean and needn't be a level. Weight in a distant band can pull a mark far out, and the centre too.", "The shares of the highest filled and the lowest empty state are means over any states that are degenerate with them. Those within 0.3 eV can differ, since a flatter band nearby can outweigh that state.", "The rest of the states lies in shells that aren't named, such as most elements' outer s, or in no orbital, as between the atoms.", "These states are calculated without spin–orbit coupling, which would split Bi 6p, and could mix or swap the make-up of the band edges.", "The remaining notes are on the crystal's structure and ground state.", "The ground state's two gaps alone don't show whether spin–orbit coupling has inverted the bands.", "Without spin–orbit coupling, the gap in r²SCAN+rVV10 of a compound of Pb, Bi or Po can be far wider than the real one, as it is in PbTe and Bi₂Te₃.", "With spin–orbit coupling a gap in r²SCAN+rVV10 is usually too narrow, unless the bands are inverted, so it needn't be nearer the real one than the gap without."], "values": {"filled_shells": {"Bi 6s": {"electrons_per_atom": 2.0, "centre_eV": -10.22, "lower_mark_eV": -13.8, "upper_mark_eV": -3.5}, "Bi 6p": {"electrons_per_atom": 2.1, "centre_eV": null, "lower_mark_eV": null, "upper_mark_eV": -2.0}, "S 3p": {"electrons_per_atom": 4.6, "centre_eV": -2.6, "lower_mark_eV": null, "upper_mark_eV": -0.9}, "Cl 3p": {"electrons_per_atom": 5.6, "centre_eV": -2.38, "lower_mark_eV": -4.1, "upper_mark_eV": -1.3}}, "shares_within_0.3_eV_of_the_valence_band_top_percent": {"S 3p": 79, "Bi 6s": 13, "Bi 6p": 4, "Cl 3p": 1, "the rest": 2}, "shares_within_0.3_eV_of_the_conduction_band_bottom_percent": {"Bi 6p": 68, "S 3p": 10, "Bi 6s": 1, "the rest": 20}, "shares_of_the_highest_filled_state_percent": {"S 3p": 80, "Bi 6s": 14, "Bi 6p": 3, "the rest": 2}, "shares_of_the_lowest_empty_state_percent": {"Bi 6p": 73, "S 3p": 3, "Bi 6s": 1, "the rest": 22}}, "structure": {"cell": {"a": 12.793, "b": 4.001, "c": 8.308, "beta": 112.88}, "sites": [["Bi", "2a", 0, 0, 0], ["Bi", "4i", 0.2011, 0, 0.7125], ["S", "4i", 0.1707, 0, 0.3329], ["S", "4i", 0.3634, 0, 0.0536], ["Cl", "2d", 0, 0.5, 0.5]], "relaxed_in": "r²SCAN+rVV10", "starting_structure": "a calculated one, made by putting other elements into a structure from the Materials Project or the Crystallography Open Database and relaxing it with the learned potential PET-OMat"}, "ground_state": {"method": "r²SCAN+rVV10", "program": "our DFT code", "energy_above_hull_meV_per_atom": 11, "magnetic_order": "none"}, "notes_on_the_results": {"notes": ["Part of Bi 6p lies far down, among the s bands, which pull its lower mark down to −12.7 eV, and can pull its centre too, which comes out at −4.58 eV, so neither is given as a value.", "Part of S 3p lies far down, among the s bands, which pull its lower mark down to −5.6 eV, so that isn't given as a value."]}, "run_times": {"this_property": ["Our DFT code, r²SCAN+rVV10 single point with density of states (8 atoms, 196 k-points, 1,800-point k-mesh for the density of states): 33 s on 16 vCPUs (Intel Xeon)."]}}